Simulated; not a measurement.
{"title": "GeH₃Cl(g) → GeH₃* + Cl*, at neighbouring atoms of two dimers in one row (bare Si and bare Si) on otherwise H-covered Si(001)-2×1", "sort": "dissociative adsorption", "process": "epitaxy on Si from the vapour, or its doping, pretreatment or contamination", "equation": "GeH₃Cl(g) → GeH₃* + Cl*", "surface": "H-covered Si(001)-2×1: rows of dimers, eight to a cell. Each dangling bond bears H, except at the reacting site. The site is neighbouring atoms of two dimers in one row (Si and Si), which are bare. What it costs to uncover a site isn't counted. In the equation, * marks a group on the surface.", "molecules": ["chlorogermane"], "series": [{"series": "dissociative adsorption, as the reaction changes (crystal: Si; face: (001)-2×1; cover of the other sites: H; at neighbouring atoms of two dimers in one row (bare Si and bare Si))", "what_changes": "the reaction", "here": "GeH₃Cl(g) → GeH₃* + Cl*"}, {"series": "dissociative adsorption, as the site changes (reaction: GeH₃Cl(g) → GeH₃* + Cl*; crystal: Si; face: (001)-2×1; cover of the other sites: H)", "what_changes": "the site", "here": "at neighbouring atoms of two dimers in one row (bare Si and bare Si)"}], "method": {"slab": "The slab has 7 atomic layers, and was built at the bulk's r²SCAN+rVV10 lattice constants. Its lowest two layers are held, as is the underside's ending of H. The top's reconstruction and cover were chosen, and weren't tested against others. For this record DFT relaxed all but the 64 held atoms of the slab's 158 (Si₁₁₂H₄₆), in a periodic cell of 15.37 by 15.37 Å at 90° (2.36 nm²) that is 27.5 Å high.", "dft": "Plane-wave PAW DFT in our DFT code, with a cutoff of 510 eV (around which the plane waves fade out), the single k-point (0.25, 0.25), Gaussian smearing of 0.02 eV and a dipole correction. Each gas is one molecule in a box, at the same cutoff. Structures were converged on r²SCAN+rVV10's own forces, to 0.03 eV/Å unless a doubt says otherwise, by our optimiser, in which a learned potential only chooses the next point. Each energy is then a single point with a search for lower electronic states, magnetic ones included. The values in HSE06-D3(BJ), rev-vdW-DF2, RPBE and ωB97M-V are such single points on r²SCAN+rVV10's structures, and not those methods' own minima or saddles. RPBE has no dispersion term, so can put a state that dispersion binds, as it does a large adsorbed molecule, far too high.", "search": "Paths were searched with the potential PET-MAD (PET-MAD-S 1.6, learned from r²SCAN without spin), with D3(BJ) added. From 2 choices of reacting atoms it relaxed 101 poses with the bonds half made, tried to climb from 9 of them to saddles, and drove the bonds from 10 other starts, and found 10 paths, repeats included. 2 of the lowest paths were then tried in DFT. The record gives one that runs downhill from the gas if there is one, and otherwise the lowest, preferring those without side reactions. Each saddle has a negative curvature in DFT, and was followed down on both sides. A lower path, or another reaction altogether, may exist. Any barrier between the gas and the path's start wasn't searched for in DFT.", "zero_point_terms": "They are harmonic, from the vibrations of 14 atoms at and around the reacting bonds, with all the others held. Each is for r²SCAN+rVV10's own states, and needn't suit a method whose value is between others."}, "known_errors": ["This sort of step missed our check against measurements. Against 3 measured activation energies of hydrides' and HCl's sticking on Si(001) and Ge(001), with zero-point terms added and the lowest of our mechanisms for each, r²SCAN+rVV10 was off by 0.33 eV on average (98% of their mean size), and too low in each. On the same structures the error was 0.26 eV (77%) in HSE06-D3(BJ), 0.21 eV (62%) in rev-vdW-DF2, 0.19 eV (57%) in RPBE. An apparent activation energy of sticking is only a rough measure of the saddle's energy from the gas.", "In 94 random steps of this kind, a second search with two to four times the tries found a path more than 0.1 eV lower, or one with no barrier, in 6, where barriers averaged 1.0 eV. Six slower ones hadn't ended, and neither search can find a mechanism that wasn't among its routes.", "On our structures, mostly of non-metals, VASP's single points repeated 133 of r²SCAN+rVV10's barriers to 0.008 eV on average (1% of their mean size), and 159 reaction energies to 0.012 eV (1%). A finer k-mesh moved such values by under 0.01 eV on average (under 1%), and by 0.17 eV at most.", "Energies are electronic ones, extrapolated to no smearing, with no zero-point, thermal or entropy terms and no spin–orbit coupling. They hold for this slab and coverage, and the slab's size wasn't varied for this case."], "reacting_bonds": {"site_and_mechanism": "GeH₃ goes to a surface Si atom and Cl to the other", "bonds_to_form": ["Ge159–Si15", "Cl160–Si11"], "bonds_to_break": ["Ge159–Cl160"]}, "outcome": "One saddle was found on the path.", "values": [{"quantity": "barrier", "definition": "The energy of the saddle less that of the path's start.", "eV": {"r²SCAN+rVV10": 0.15, "HSE06-D3(BJ)": 0.13, "rev-vdW-DF2": 0.14, "RPBE": 0.16, "ωB97M-V": 0.22}, "agreement": "The slab's 4 methods with dispersion span 0.09 eV, or 60% of r²SCAN+rVV10's value.", "zero_point_term_to_add_eV": {"r²SCAN+rVV10": -0.02}}, {"quantity": "saddle's energy from the gas", "definition": "The energy of the saddle less that of the reactants apart. It's negative where the saddle lies below the gas's level.", "eV": {"r²SCAN+rVV10": -0.28, "HSE06-D3(BJ)": -0.49, "rev-vdW-DF2": -0.48, "RPBE": 0.24, "ωB97M-V": -0.58}, "agreement": "The slab's 4 methods with dispersion agree on the sign, and span 0.30 eV, or 107% of r²SCAN+rVV10's value. RPBE, without dispersion, has the opposite sign to r²SCAN+rVV10.", "zero_point_term_to_add_eV": {"r²SCAN+rVV10": 0.0}}, {"quantity": "reverse barrier", "definition": "The energy of the saddle less that of the path's end.", "eV": {"r²SCAN+rVV10": 2.66, "HSE06-D3(BJ)": 2.61, "rev-vdW-DF2": 2.44, "RPBE": 2.59, "ωB97M-V": 2.72}, "agreement": "The slab's 4 methods with dispersion span 0.28 eV, or 11% of r²SCAN+rVV10's value.", "zero_point_term_to_add_eV": {"r²SCAN+rVV10": -0.03}}, {"quantity": "largest rise", "definition": "Each method's own largest rise from one state to a later one, between the reactants and the products, among the states that it calculated. In r²SCAN+rVV10 it's from the path's start to the saddle.", "eV": {"r²SCAN+rVV10": 0.15, "HSE06-D3(BJ)": 0.13, "rev-vdW-DF2": 0.14, "RPBE": 0.24, "ωB97M-V": 0.22}, "agreement": "The slab's 4 methods with dispersion span 0.09 eV, or 60% of r²SCAN+rVV10's value.", "zero_point_term_to_add_eV": {"r²SCAN+rVV10": -0.02}}, {"quantity": "adsorption energy", "definition": "The energy of the path's start less that of the reactants apart. It's negative where the gas binds. In that state Si11–Cl160 formed already, though none of the step's bonds has parted. Only places near the reacting sites were searched.", "eV": {"r²SCAN+rVV10": -0.43, "HSE06-D3(BJ)": -0.61, "rev-vdW-DF2": -0.62, "RPBE": 0.07, "ωB97M-V": -0.81}, "agreement": "The slab's 4 methods with dispersion agree on the sign, and span 0.38 eV, or 88% of r²SCAN+rVV10's value. RPBE, without dispersion, has the opposite sign to r²SCAN+rVV10.", "zero_point_term_to_add_eV": {"r²SCAN+rVV10": 0.02}}, {"quantity": "reaction energy", "definition": "The energy of the path's end less that of the reactants apart. It's negative where the step releases energy. The product is the minimum in which this path ends, and may not be the lowest.", "eV": {"r²SCAN+rVV10": -2.94, "HSE06-D3(BJ)": -3.1, "rev-vdW-DF2": -2.92, "RPBE": -2.36, "ωB97M-V": -3.3}, "agreement": "The slab's 4 methods with dispersion agree on the sign, and span 0.38 eV, or 13% of r²SCAN+rVV10's value. RPBE, without dispersion, has the same sign as r²SCAN+rVV10.", "zero_point_term_to_add_eV": {"r²SCAN+rVV10": 0.03}}], "rate_constants": {"about": "log₁₀ of rates in s⁻¹ over one saddle at one site, by harmonic transition-state theory. Each takes its method's energies, and r²SCAN+rVV10's quantum vibrations of the atoms that the zero-point terms cover, with those under 50 cm⁻¹ raised to that. The spread is that of the methods with dispersion. It isn't the whole error, since tunnelling, other paths, anharmonic motion and the other atoms' entropy are left out. None is given where a barrier is too low for the theory, or from a molecule that the method binds by under 3kT. They haven't been checked against measurements, and aren't rates of growth or etching.", "tables": [{"of": "From the gas over the saddle. It's for a free site and an ideal gas at 1 Torr, and holds while adsorbed molecules mostly desorb again. None is given where they would mostly fill the site.", "rates": [{"celsius": 400, "log10_per_second": {"r²SCAN+rVV10": 3.4, "HSE06-D3(BJ)": null, "rev-vdW-DF2": null, "RPBE": -0.5, "ωB97M-V": null}}, {"celsius": 600, "log10_per_second": {"r²SCAN+rVV10": 3.1, "HSE06-D3(BJ)": 4.3, "rev-vdW-DF2": 4.3, "RPBE": 0.1, "ωB97M-V": null}}, {"celsius": 800, "log10_per_second": {"r²SCAN+rVV10": 3.0, "HSE06-D3(BJ)": 4.0, "rev-vdW-DF2": 4.0, "RPBE": 0.6, "ωB97M-V": 4.4}, "spread_in_decades": 1.4}, {"celsius": 1000, "log10_per_second": {"r²SCAN+rVV10": 2.9, "HSE06-D3(BJ)": 3.8, "rev-vdW-DF2": 3.7, "RPBE": 0.9, "ωB97M-V": 4.1}, "spread_in_decades": 1.2}]}, {"of": "From the path's start over the saddle. The molecule can desorb instead, so this doesn't rank gases by how readily they react.", "rates": [{"celsius": 400, "log10_per_second": {"r²SCAN+rVV10": 11.4, "HSE06-D3(BJ)": 11.5, "rev-vdW-DF2": 11.4, "RPBE": null, "ωB97M-V": 10.8}, "spread_in_decades": 0.7}, {"celsius": 600, "log10_per_second": {"r²SCAN+rVV10": 11.6, "HSE06-D3(BJ)": 11.7, "rev-vdW-DF2": 11.6, "RPBE": null, "ωB97M-V": 11.2}, "spread_in_decades": 0.5}, {"celsius": 800, "log10_per_second": {"r²SCAN+rVV10": 11.8, "HSE06-D3(BJ)": 11.9, "rev-vdW-DF2": 11.8, "RPBE": null, "ωB97M-V": 11.4}, "spread_in_decades": 0.5}, {"celsius": 1000, "log10_per_second": {"r²SCAN+rVV10": 11.9, "HSE06-D3(BJ)": 12.0, "rev-vdW-DF2": 11.9, "RPBE": null, "ωB97M-V": 11.6}, "spread_in_decades": 0.4}]}, {"of": "Backwards from the path's end over the saddle.", "rates": [{"celsius": 400, "log10_per_second": {"r²SCAN+rVV10": -7.3, "HSE06-D3(BJ)": -6.9, "rev-vdW-DF2": -5.6, "RPBE": -6.8, "ωB97M-V": -7.7}, "spread_in_decades": 2.1}, {"celsius": 600, "log10_per_second": {"r²SCAN+rVV10": -2.7, "HSE06-D3(BJ)": -2.4, "rev-vdW-DF2": -1.4, "RPBE": -2.3, "ωB97M-V": -3.0}, "spread_in_decades": 1.6}, {"celsius": 800, "log10_per_second": {"r²SCAN+rVV10": 0.2, "HSE06-D3(BJ)": 0.4, "rev-vdW-DF2": 1.2, "RPBE": 0.5, "ωB97M-V": -0.1}, "spread_in_decades": 1.3}, {"celsius": 1000, "log10_per_second": {"r²SCAN+rVV10": 2.1, "HSE06-D3(BJ)": 2.3, "rev-vdW-DF2": 3.0, "RPBE": 2.4, "ωB97M-V": 1.9}, "spread_in_decades": 1.1}]}]}, "notes": ["In the potential, 1 of the 10 paths that were found reached the product with no saddle."], "states": {"about": "All of these are r²SCAN+rVV10's, unless a key names another method. An atom's number is its place in the cell, and a bonded neighbour is any atom within about 1.3 times the sum of the covalent radii, which at a saddle can be a mere contact. Energies count from the surface before the step, with any arriving gas far away. An imaginary wavenumber is from DFT's curvature along a direction that the optimiser's model gave, so its size is a lower limit. Stiff vibrations are the harmonic ones above 1300 cm⁻¹, of the atoms around the reacting bonds alone. Bader's charges are left out where their basins were doubtful, and on a slab with covalent bonds between like atoms, where their signs can mislead. Löwdin's are on another scale, and are too positive by the electrons that their orbitals miss, as their mean shows. Atoms' moments are Hirshfeld's. A slab's gap and edges are those of the whole thin slab at its k-points, surface states and underside included, so they aren't the material's own. Those points omit Γ, so they can overstate even the slab's gap, and serve only to compare states. Where a molecule has no bound empty level, its LUMO is a state of its box. The dipole is the whole cell's, and is positive where its positive end is on top.", "in_order": [{"state": "the surface before the step", "is": "a minimum", "stiff_vibrations_per_cm": [2157, 2160], "bonded_neighbours_Å": {"Si11": "Si27 2.34, Si23 2.34, Si12 2.40", "Si15": "Si31 2.34, Si27 2.34, Si16 2.40"}, "loewdin_charges_e": {"Si11": 0.03, "Si15": 0.02, "mean of all atoms": 0.04}, "moments_muB": {"cell": 0.0, "Si15": -0.57, "Si11": 0.57}, "gap_eV": {"r²SCAN+rVV10": 1.24, "HSE06-D3(BJ)": 1.55}, "band_edges_from_the_vacuum_eV": {"r²SCAN+rVV10": {"highest_filled": -5.13, "lowest_empty": -3.89}, "HSE06-D3(BJ)": {"highest_filled": -5.3, "lowest_empty": -3.74}}, "dipole_e_Å": 0.19}, {"state": "the arriving gas", "is": "a molecule of GeH₃Cl", "lengths_Å": {"Ge159–Cl160": 2.16}, "stiff_vibrations_per_cm": [2168, 2184, 2184], "bonded_neighbours_Å": {"Ge159": "H161 1.52, H163 1.52, H162 1.52, Cl160 2.16", "Cl160": "Ge159 2.16"}, "loewdin_charges_e": {"Ge159": 0.65, "Cl160": -0.29, "mean of all atoms": 0.05}, "homo_lumo_gap_eV": {"r²SCAN+rVV10": 6.65, "HSE06-D3(BJ)": 7.32}}, {"state": "the path's start", "is": "a minimum", "energy_eV": -0.43, "lengths_Å": {"Ge159–Si15": 3.76, "Cl160–Si11": 2.4, "Ge159–Cl160": 2.26}, "stiff_vibrations_per_cm": [2134, 2151, 2153, 2203, 2236], "bonded_neighbours_Å": {"Si11": "Si27 2.34, Si23 2.34, Si12 2.40, Cl160 2.40", "Si15": "Si27 2.38, Si31 2.39, Si16 2.44", "Ge159": "H161 1.51, H162 1.51, H163 1.52, Cl160 2.26", "Cl160": "Ge159 2.26, Si11 2.40"}, "loewdin_charges_e": {"Si11": 0.25, "Si15": -0.27, "Ge159": 0.63, "Cl160": -0.1, "mean of all atoms": 0.04}, "gap_eV": {"r²SCAN+rVV10": 1.24, "HSE06-D3(BJ)": 1.64}, "dipole_e_Å": 0.61}, {"state": "the saddle", "is": "a saddle", "energy_eV": -0.28, "lengths_Å": {"Ge159–Si15": 3.23, "Cl160–Si11": 2.26, "Ge159–Cl160": 2.41}, "angles_deg": {"Cl160–Ge159–Si15": 83, "Ge159–Cl160–Si11": 113}, "imaginary_wavenumber_per_cm": 198, "stiff_vibrations_per_cm": [2104, 2139, 2140, 2157, 2206], "bonded_neighbours_Å": {"Si11": "Cl160 2.26, Si27 2.34, Si23 2.35, Si12 2.40", "Si15": "Si27 2.36, Si31 2.40, Si16 2.43", "Ge159": "H161 1.51, H162 1.51, H163 1.53, Cl160 2.41", "Cl160": "Si11 2.26, Ge159 2.41"}, "loewdin_charges_e": {"Si11": 0.28, "Si15": -0.23, "Ge159": 0.56, "Cl160": -0.11, "mean of all atoms": 0.04}, "gap_eV": {"r²SCAN+rVV10": 1.37, "HSE06-D3(BJ)": 1.79}, "dipole_e_Å": 0.48}, {"state": "the path's end", "is": "a minimum", "energy_eV": -2.94, "lengths_Å": {"Ge159–Si15": 2.38, "Cl160–Si11": 2.09, "Ge159–Cl160": 3.87}, "stiff_vibrations_per_cm": [2120, 2132, 2146, 2155, 2162], "bonded_neighbours_Å": {"Si11": "Cl160 2.09, Si23 2.35, Si27 2.35, Si12 2.41", "Si15": "Si27 2.36, Si31 2.36, Si16 2.41, Ge159 2.38", "Ge159": "H163 1.52, H162 1.53, H161 1.53, Si15 2.38", "Cl160": "Si11 2.09"}, "loewdin_charges_e": {"Si11": 0.37, "Si15": 0.04, "Ge159": 0.26, "Cl160": -0.24, "mean of all atoms": 0.04}, "gap_eV": {"r²SCAN+rVV10": 1.96, "HSE06-D3(BJ)": 2.42}, "dipole_e_Å": 0.08}]}, "structures": {"about": "Positions in Å of the reacting groups and the atoms that hold them, with the vacuum along +z. The slab is periodic in its plane, so two bonded atoms may be printed a cell apart. The minima and saddles are r²SCAN+rVV10's.", "the path's start": "Si11 8.47 7.75 14.71; Si12 10.86 7.71 14.94; Si15 8.29 11.55 15.30; Si16 10.72 11.54 15.02; Si23 7.77 5.74 13.75; Si27 7.80 9.79 13.78; Si31 7.82 13.36 13.82; Ge159 6.19 9.24 17.40; Cl160 7.84 7.75 17.03; H161 6.88 10.35 18.15; H162 5.69 9.55 16.01; H163 5.25 8.38 18.24", "the saddle": "Si11 8.47 7.78 14.77; Si12 10.86 7.71 14.94; Si15 8.32 11.46 15.25; Si16 10.74 11.51 15.01; Si23 7.77 5.75 13.79; Si27 7.83 9.75 13.68; Si31 7.80 13.34 13.85; Ge159 6.26 9.88 17.18; Cl160 7.84 8.08 16.92; H161 6.71 11.03 18.07; H162 5.59 10.08 15.84; H163 5.47 8.88 18.03", "the path's end": "Si11 8.40 7.68 14.94; Si12 10.82 7.69 14.99; Si15 8.40 11.53 15.01; Si16 10.81 11.53 14.99; Si23 7.79 5.75 13.75; Si27 7.79 9.62 13.75; Si31 7.80 13.45 13.77; Ge159 7.54 11.53 17.22; Cl160 7.62 7.67 16.88; H161 7.53 12.96 17.76; H162 6.11 11.00 17.24; H163 8.40 10.68 18.14"}, "run_times": ["relaxations with the learned potential PET-MAD and D3(BJ) (158 atoms): 51 s on 8 vCPUs (AMD EPYC).", "r²SCAN+rVV10 relaxation in our DFT code, with the learned potential PET-MAD choosing the steps, 8 runs (158 to 163 atoms): 43 to 257 s each on 16 vCPUs (AMD EPYC, Intel Xeon).", "r²SCAN+rVV10 single point in our DFT code, with a search for lower electronic states, 11 runs (158 to 163 atoms): 130 to 270 s each on 16 vCPUs (AMD EPYC, AMD EPYC 9755, Intel Xeon).", "search for the step's paths with the learned potential PET-MAD and D3(BJ) (163 atoms): 2,356 s on 16 vCPUs (AMD EPYC).", "r²SCAN+rVV10 relaxation of a molecule in our DFT code, with the learned potential PET-MAD choosing the steps (5 atoms): 51 s on 8 vCPUs (Intel Xeon).", "r²SCAN+rVV10 single point of a molecule in our DFT code, with a search for lower electronic states (5 atoms): 28 s on 8 vCPUs (AMD EPYC).", "r²SCAN+rVV10 search for saddles and their ends in our DFT code, with the learned potential PET-MAD choosing the steps (163 atoms): 12,636 s on 16 vCPUs (Intel Xeon).", "rev-vdW-DF2 single point of a molecule in our DFT code, with a search for lower electronic states (5 atoms): 19 s on 8 vCPUs (AMD EPYC).", "RPBE single point of a molecule in our DFT code, with a search for lower electronic states (5 atoms): 12 s on 8 vCPUs (AMD EPYC).", "HSE06-D3(BJ) single point of a molecule in our DFT code, with a search for lower electronic states (5 atoms): 21 s on 8 vCPUs (AMD EPYC).", "ωB97M-V single point of a molecule in our DFT code, with a search for lower electronic states (5 atoms): 69 s on 8 vCPUs (AMD EPYC 9755).", "rev-vdW-DF2 single point in our DFT code, with a search for lower electronic states (158 atoms): 150 s on 16 vCPUs (AMD EPYC).", "RPBE single point in our DFT code, with a search for lower electronic states (158 atoms): 111 s on 16 vCPUs (AMD EPYC).", "HSE06-D3(BJ) single point in our DFT code, with a search for lower electronic states (158 atoms): 21 s on one H200.", "ωB97M-V single point in our DFT code, with a search for lower electronic states (158 atoms): 83 s on one H200.", "rev-vdW-DF2 single points on 3 structures in our DFT code, with a search for lower electronic states (163 atoms): 266 s on 16 vCPUs (AMD EPYC).", "RPBE single points on 3 structures in our DFT code, with a search for lower electronic states (163 atoms): 340 s on 16 vCPUs (AMD EPYC 9755).", "HSE06-D3(BJ) single points on 3 structures in our DFT code, with a search for lower electronic states (163 atoms): 67 s on one H100.", "a run of our DFT code that needed more memory (163 atoms): 1,666 s on 16 vCPUs (Intel Xeon 6975P-C).", "ωB97M-V single points on 3 structures in our DFT code, with a search for lower electronic states (163 atoms): 252 s on one H100.", "r²SCAN+rVV10 force constants by finite differences in our DFT code, 4 runs (158 to 163 atoms): 1,741 to 2,383 s each on 16 vCPUs (AMD EPYC, AMD EPYC 9755, Intel Xeon).", "r²SCAN+rVV10 force constants by finite differences in our DFT code (5 atoms): 81 s on 8 vCPUs (AMD EPYC)."]}